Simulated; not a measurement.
{"formula": "Cu3Al", "space_group": "Pmmm", "property": "orbital make-up of the electronic states", "method": {"name": "r²SCAN, with Löwdin's projections of the states", "program": "our DFT code", "known_error": "In our tests on 61 crystals, our DFT code and VASP agreed within 0.05 eV on a centre and 1 point on a share nine times in ten, but another choice of orbitals often changes a share by 10 to 60% of itself, and typically moves a centre by 0.1 eV, or by 0.3 for an early metal's d and 0.7 for a metal's p."}, "notes": ["Our DFT code projects the states on free atoms' orbitals, made orthogonal by Löwdin's method, and our own script averages over energy, so counts and shares are approximate.", "A shell's centre is the mean energy of the middle 80% of its filled states, over all its element's atoms, and its marks are the means around their 10% and 90% points. Its count includes its share of the bonds, so a formally empty shell has one too.", "Energies are from the Fermi level, and states are counted down to −12 eV, or −17 for Al 3p. A shell may have gaps between its marks, so its centre is a mean and needn't be a level. Weight in a distant band can pull a mark far out, and the centre too.", "Densities of states are of both spins, and are converged to about 5%, except beside narrow peaks and in dips. Those at the Fermi level are averaged over about 0.1 eV, so beside a steep edge they take in its tail."], "caution": "Some of these results are doubtful; see the notes after them.", "structure": {"cell": {"a": 2.763, "b": 3.294, "c": 5.334}, "sites": [["Cu", "1a", 0, 0, 0], ["Cu", "2t", 0.5, 0.5, 0.2447], ["Al", "1c", 0, 0, 0.5]], "relaxed_in": "r²SCAN", "starting_structure": "a calculated one from the Alexandria database"}, "values": {"filled_shells": {"Cu 3d": {"electrons_per_atom": 9.8, "centre_eV": -3.45, "lower_mark_eV": -4.8, "upper_mark_eV": -2.2}, "Al 3p": {"electrons_per_atom": 2.7, "centre_eV": -4.38, "lower_mark_eV": -8.2, "upper_mark_eV": -0.8}}, "states_at_the_fermi_level_per_eV_per_atom": 0.27, "mean_states_per_eV_per_atom_in_ranges_from_the_fermi_level": {"−1.5 to 0 eV": 0.34, "−0.3 to 0 eV": 0.29, "0 to 0.3 eV": 0.27, "0 to 1.5 eV": 0.24}, "shares_at_the_fermi_level_percent": {"Al 3p": 30, "Cu 3d": 25, "the rest": 46}, "states_at_the_fermi_level_per_eV_per_atom_of_its_element": {"Cu 3d": 0.089, "Al 3p": 0.32}}, "ground_state": {"method": "r²SCAN", "program": "our DFT code", "energy_above_hull_meV_per_atom": 52, "magnetic_order": "none"}, "notes_on_the_results": {"notes": ["Within 1.5 eV of the Fermi level the density of states, per eV and atom and averaged over about 0.1 eV, is highest (0.43) at the lower end of that range. Within 1.5 eV of the Fermi level it is lowest (0.18) at the upper end of that range.", "The rest of the states lies in shells that aren't named, such as most elements' outer s, or in no orbital, as between the atoms. At the Fermi level it is so large that the named shells are a poor description. Most metals' empty p shells aren't projected on, so their neighbours' counts and shares take in part of that weight.", "The remaining notes are on the crystal's structure and ground state.", "The crystal's relaxation moved far from the starting structure.", "The crystal's relaxation began in space group P2/m with 4 atoms in the primitive cell, and ended within 0.03 Å of the higher symmetry of space group Pmmm.", "The crystal lies 52 meV per atom above another structure of this formula, one from the Materials Project in space group Pmmn."]}, "run_times": {"this_property": ["Our DFT code, r²SCAN single point with density of states (4 atoms, 1,001 k-points, 5,760-point k-mesh for the density of states): 18 s on 4 vCPUs (AMD EPYC)."]}}